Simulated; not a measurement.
{"formula": "Rb3HSe2O8", "space_group": "C2/c", "property": "Seebeck coefficient against doping and temperature", "of": {"carriers": "electrons"}, "method": {"name": "Boltzmann equation at a constant relaxation time, on HSE06's bands with spin–orbit coupling, as our own script fitted them to its levels and r²SCAN's", "program": "The DFT code and BoltzTraP2 26.3.1", "known_error": "In our only tests with gaps over 1 eV in r²SCAN, on three oxides and TiCoSb, whose gaps reach 2.2 eV, it fell short of all 14 measured coefficients, typically by a third. Our checks add no k-points between the lines that a note describes, so a value can occasionally be off by several times what they show, above all where many bands cross near an edge, as in a supercell."}, "notes": ["Each mass is that of one parabolic band with as many electrons and the same conductivity or Seebeck coefficient.", "The values without an axis are for grains of all orientations side by side. In so low a symmetry the axes are the conductivity's principal ones, which are found anew at each doping and temperature.", "While one sign of carrier conducts, the coefficient depends on how the relaxation time changes with energy, and not on its length. The second set of values has scattering in proportion to the density of states, which in doped crystals missed measurements by more, nearly always falling short, and sometimes had the wrong sign.", "The highest power factor is sought among the dopings of 10¹⁷ to 10²¹ per cm³ that give the coefficient the carriers' own sign, and leave the Fermi level within 0.5 eV of the gap.", "Doping only moves the Fermi level in the static crystal's bands, which is crude at 10²¹ per cm³. Phonon drag and polarons are left out, and whether the crystal can be so doped or so heated isn't calculated.", "The remaining notes are on the crystal's structure and ground state.", "The gap in r²SCAN is typically 20 to 30% too narrow, by our tests."], "caution": "Some of these results are doubtful; see the notes after them.", "values": {"net_doping_per_cm3": [1e+18, 1e+19, 1e+20, 1e+21], "seebeck_coefficient_microvolt_per_K": {"300 K": [-411, -220, -72, null], "600 K": [-502, -306, -130, null], "900 K": [-555, -358, -173, null]}, "seebeck_coefficient_with_scattering_by_density_of_states_microvolt_per_K": {"300 K": [-366, -178, -46, null], "600 K": [-453, -258, -91, null], "900 K": [-504, -307, -127, null]}, "seebeck_coefficient_by_axis_microvolt_per_K": {"best conducting": {"300 K": [-411, -220, -72, null], "600 K": [-502, -306, -131, null], "900 K": [-556, -359, -174, null]}, "second": {"300 K": [-411, -220, -72, null], "600 K": [-502, -306, -131, null], "900 K": [-555, -358, -173, null]}, "third": {"300 K": [-411, -219, -72, null], "600 K": [-501, -306, -130, null], "900 K": [-555, -358, -172, null]}}, "conductivity_over_relaxation_time_1e18_per_ohm_m_s": {"300 K": [0.052, 0.52, 4.9, null], "600 K": [0.05, 0.5, 4.8, null], "900 K": [0.048, 0.48, 4.7, null]}, "conductivity_over_relaxation_time_by_axis_1e18_per_ohm_m_s": {"best conducting": {"300 K": [0.054, 0.53, 5.1, null], "600 K": [0.052, 0.51, 4.9, null], "900 K": [0.05, 0.49, 4.8, null]}, "second": {"300 K": [0.052, 0.52, 4.9, null], "600 K": [0.05, 0.5, 4.8, null], "900 K": [0.048, 0.48, 4.6, null]}, "third": {"300 K": [0.051, 0.51, 4.8, null], "600 K": [0.049, 0.49, 4.7, null], "900 K": [0.047, 0.47, 4.6, null]}}, "fermi_level_above_the_conduction_band_bottom_eV": {"300 K": [-0.06, 0.01, 0.14, null], "600 K": [-0.17, -0.05, 0.12, null], "900 K": [-0.31, -0.12, 0.1, null]}, "conductivity_mass_in_electron_masses": {"300 K": [0.54, 0.54, 0.57, null], "600 K": [0.56, 0.56, 0.58, null], "900 K": [0.58, 0.58, 0.6, null]}, "seebeck_mass_in_electron_masses": {"300 K": [0.53, 0.53, 0.54, null], "600 K": [0.53, 0.53, 0.54, null], "900 K": [0.54, 0.54, 0.54, null]}, "highest_power_factor_over_relaxation_time_1e10_W_per_m_K2_s": {"300 K": 3.0, "600 K": 8.2, "900 K": 14}, "doping_at_that_power_factor_per_cm3": {"300 K": 3e+19, "600 K": 9e+19, "900 K": 2e+20}, "seebeck_coefficient_at_that_power_factor_microvolt_per_K": {"300 K": -131, "600 K": -135, "900 K": -141}, "gap_of_these_bands_eV": 5.96}, "structure": {"cell": {"a": 15.453, "b": 6.104, "c": 10.458, "beta": 102.92}, "sites": [["Rb", "4e", 0, 0.2437, 0.25], ["Rb", "8f", 0.1931, 0.269, 0.6521], ["H", "4a", 0, 0, 0], ["Se", "8f", 0.1168, 0.2232, 0.9637], ["O", "8f", 0.0059, 0.1706, 0.9429], ["O", "8f", 0.1275, 0.4519, 0.8883], ["O", "8f", 0.1555, 0.2396, 0.1225], ["O", "8f", 0.1578, 0.0129, 0.9004]], "relaxed_in": "r²SCAN", "starting_structure": "a calculated one from the Materials Project"}, "ground_state": {"method": "r²SCAN", "program": "dft", "energy_above_hull_meV_per_atom": 0, "magnetic_order": "none"}, "notes_on_the_results": {"notes": ["The bands are r²SCAN's, corrected by a fit to HSE06's own levels at 34 k-points. Near the edges the fit misses a point that is left out of it by about 2 meV, on average.", "The bands have a gap of 5.96 eV, against a gap of 4.71 eV in r²SCAN with spin–orbit coupling.", "Within 0.3 eV of their bottom, the conduction bands have minima at Γ (one valley).", "The sums count the calculated bands' states within 1.2 eV of the band edges, with BoltzTraP2's limit on the Fermi function's argument (fd._FD_XMAX) set to 60. For the second set, our script finds the mean squared velocity at each energy in bins of 0.005 meV, on up to eight randomly shifted k-meshes.", "BoltzTraP2 interpolated the bands from 769 k-points that symmetry leaves distinct, and misses further points near the edges by about 1 meV. The crystal's lattice planes lie up to 10.2 Å apart, so each k-point near a band edge was put on a line of 16 across the zone, at right angles to those planes. As a check, the sums were repeated with lines of half as many, and with a Fourier series that is smoother from one line to the next, each time with other random shifts. That changes the given tables of Seebeck coefficients and conductivities by 1% or less, with a coefficient's size taken as at least 86 μV/K and at most 500.", "A null Seebeck coefficient at one doping is where the Fermi level would lie over 0.5 eV beyond the gap, which wasn't calculated."]}, "run_times": {"this_property": ["r²SCAN+SOC single point with band energies, 3 runs (28 atoms, 24 k-points): from 29 s (bands at 4 k-points) to 1.7 min (bands at 60 k-points) on 16 vCPUs (Intel Xeon), summing to 3.0 min.", "Gaussian-process model of a hybrid's correction to the bands, 3 runs: 1 to 2 s each on 4 vCPUs (AMD EPYC), summing to 5 s.", "HSE06+SOC single point with band energies, 4 runs (28 atoms, 9 k-points, light settings): from 80 s to 2.9 min (both of those: bands at 6 k-points) on 32 vCPUs (Intel Xeon), summing to 9.1 min.", "r²SCAN+SOC single point with band energies, 10 runs (28 atoms, 24 k-points): from 64 s (bands at 72 k-points) to 4.8 min (bands at 71 k-points) on 16 vCPUs (Intel Xeon), summing to 21 min.", "BoltzTraP2, band interpolation and Boltzmann transport, 3 runs (28 atoms, 22 bands): from 35 s (769 irreducible k-points) to 37 s (389 irreducible k-points) on 4 vCPUs (AMD EPYC), summing to 1.8 min.", "BoltzTraP2, band interpolation and search for valleys (28 atoms, 22 bands, 63 irreducible k-points): 5 s on 4 vCPUs (AMD EPYC).", "Together these used 11 vCPU-hours."]}}